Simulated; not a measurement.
{"formula": "F", "space_group": "Cmce", "property": "relaxed structure and formation energy", "method": {"name": "r²SCAN+rVV10", "program": "dft", "known_error": "On crystals of molecules or chains in our tests, it missed measured formation enthalpies by 0.07 eV per atom and volumes by 3% on average; but in 131 F-rich crystals, r²SCAN+rVV10, mostly without a U, made every volume smaller than the measured one, by 6% on average. Its competing phases and elements may have used any of our builds. Put on one zero, their energies agreed within 0.13 meV per atom in nine of ten, but about one magnetic run in fifty ended in another state."}, "notes": ["The hull is built from a list of measured and predicted phases of these elements, in the same method. Most of those were relaxed by a learned potential and then loosely by DFT, which in a few left the potential's cell as it was.", "In a crystal of molecules, the gap in r²SCAN+rVV10 was typically 35 to 45% narrower than by G₀W₀ in our tests."], "structure": {"cell": {"a": 4.928, "b": 3.247, "c": 6.503}, "sites": [["F", "8f", 0, 0.0958, 0.0965]], "relaxed_in": "r²SCAN+rVV10", "before_relaxation": {"source": "a measured one from the Crystallography Open Database", "space_group": "C2/c", "cell": {"a": 5.5, "b": 3.28, "c": 7.28, "beta": 102.17}, "sites": [["F", "8f", 0.215, 0.183, 0.4003]]}}, "values": {"formation_energy_eV_per_atom": -0.092, "energy_above_hull_meV_per_atom": 0, "cohesive_energy_eV_per_atom": 0.98, "band_gap_eV": 3.81, "gap_is_direct": true, "least_direct_gap_eV": 3.81, "density_g_per_cm3": 2.43, "volume_Å3_per_atom": 13.01, "magnetic_order": "none", "dimensions_of_bonding": 0, "is_polar": false, "nearest_neighbours_Å": {"F–F": 1.4}, "neighbours": {"F": "1 F at 1.40 Å"}}, "measured": ["The calculation began from the structure of COD 9012106 (Pauling et al., Journal of Solid State Chemistry, 1970, doi:10.1016/0022-4596(70)90074-5).", "Measured on F (solid): cohesive energy 0.84 eV per atom.", "Measured on F2 (solid): density 1.9 g/cm³."], "notes_on_the_results": {"notes": ["DFT reaches this structure both by itself and after a learned potential has taken the relaxation's first steps. No distortion of lower symmetry was looked for, except any that an order of spins or orbitals brings, so the crystal may be unstable against one.", "Its volume ends 19% smaller than in the measured structure from which it began. The calculation leaves out thermal and zero-point expansion.", "The crystal's relaxation began in space group C2/c with 4 atoms in the primitive cell, and ended within 0.03 Å of the higher symmetry of space group Cmce.", "The strongest bonds, judged by their lengths, form separate F₂ groups, and the shortest contact between those is F–F at 2.57 Å.", "The formation energy is relative to F₂ molecules.", "Another structure of this formula, in space group C2/m, lies 3 meV per atom above the crystal, which counts as a tie, and has nearly the same volume.", "No moments survive from a start with parallel spins.", "The band gap is direct, at Γ."]}, "run_times": {"relaxation_and_ground_state": ["r²SCAN+rVV10 single point, 2 runs (4 atoms, spin-polarised): 5 s (144 k-points) and 7 s (180 k-points) on 4 vCPUs (AMD EPYC).", "r²SCAN+rVV10 relaxation, 4 runs (4 atoms): from 6 s (192 k-points, 2 steps) to 12 s (180 k-points, 13 steps) on 4 vCPUs (AMD EPYC), summing to 33 s.", "r²SCAN+rVV10 relaxation (4 atoms, 768 k-points, 2 steps): 5 s on 16 vCPUs (AMD EPYC).", "r²SCAN+rVV10 single point with band energies, 2 runs (4 atoms, 192 k-points): 5 s (bands at 5 k-points) and 7 s (bands at 287 k-points) on 4 vCPUs (AMD EPYC).", "Together these used 5.1 vCPU-minutes."]}}